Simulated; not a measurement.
{"formula": "SrLa2Co3O9", "space_group": "P1", "property": "orbital make-up of the electronic states", "method": {"name": "r²SCAN+U (U = 2.3 eV on Co), with Löwdin's projections of the states", "program": "our DFT code", "known_error": "In our tests on eleven compounds of Cr to Ni, VASP's U, which acts on other orbitals than our DFT code's, gave the d states 1 to 9 points more of the valence edge, in one made the lowest empty state another band's, and moved the d states' centre up by up to 0.4 eV and the anion's p down by up to 0.6 in the five where those were compared, while another choice of orbitals often changes a share by 10 to 60% of itself."}, "notes": ["Our DFT code projects the states on free atoms' orbitals, made orthogonal by Löwdin's method, and our own script averages over energy, so counts and shares are approximate.", "A shell's centre is the mean energy of the middle 80% of its filled states, over all its element's atoms, and its marks are the means around their 10% and 90% points. Its count includes its share of the bonds, so a formally empty shell has one too.", "What a shell has below the lowest energy that is counted, as in the 2s bands of N, O and F, is left out, so its count can be short.", "Energies are from the valence-band top, and states are counted down to −12 eV. A shell may have gaps between its marks, so its centre is a mean and needn't be a level. Weight in a distant band can pull a mark far out, and the centre too.", "The U lowers the filled states of the shell that it acts on and raises the empty ones, so these figures depend on its size.", "The shares of the highest filled and the lowest empty state are means over any states that are degenerate with them. Those within 0.3 eV can differ, since a flatter band nearby can outweigh that state.", "The rest of the states lies in shells that aren't named, such as most elements' outer s, or in no orbital, as between the atoms. Most metals' empty p shells aren't projected on, so their neighbours' counts and shares take in part of that weight.", "The empty d shell of Sr is projected on for the shares, and not for the counts.", "The d shells of Sr and La are wide enough to take in part of the neighbours' states, so their weight in the filled states can be too high.", "The f shell of La is empty in the free atom, so its count is mixed in from other states, and its weight in the filled states depends much on the projection.", "The remaining notes are on the crystal's structure and ground state.", "In our tests on oxides, the gap in r²SCAN with a U missed measured ones by 0.5 eV on average, and was about as often too wide as too narrow.", "r²SCAN+U can choose the wrong magnetic order, or give one to a crystal that really has none."], "caution": "The crystal's structure or ground state is in some doubt; see the notes after the results.", "structure": {"cell": {"a": 5.442, "b": 8.592, "c": 8.584, "alpha": 66.41, "beta": 71.47, "gamma": 71.78}, "sites": [["Sr", "1a", 0, 0, 0], ["Sr", "1a", 0.499, 0.5031, 0.4962], ["La", "1a", 0.1728, 0.1593, 0.4989], ["La", "1a", 0.3354, 0.3347, 0.9963], ["La", "1a", 0.6581, 0.6698, 0.9981], ["La", "1a", 0.8281, 0.8293, 0.5033], ["Co", "1a", 0.0787, 0.584, 0.2485], ["Co", "1a", 0.2425, 0.7485, 0.7504], ["Co", "1a", 0.4155, 0.9178, 0.2487], ["Co", "1a", 0.5848, 0.0845, 0.7483], ["Co", "1a", 0.7503, 0.2481, 0.2487], ["Co", "1a", 0.9192, 0.4155, 0.7464], ["O", "1a", 0.0046, 0.5087, 0.4869], ["O", "1a", 0.0773, 0.5732, 0.7674], ["O", "1a", 0.1123, 0.1085, 0.2385], ["O", "1a", 0.1836, 0.6607, 1.0022], ["O", "1a", 0.2429, 0.7655, 0.2404], ["O", "1a", 0.2945, 0.8394, 0.497], ["O", "1a", 0.2738, 0.2511, 0.7474], ["O", "1a", 0.4015, 0.9247, 0.7292], ["O", "1a", 0.4026, 0.3905, 0.2576], ["O", "1a", 0.5067, 0.0034, 0.0073], ["O", "1a", 0.5797, 0.596, 0.7451], ["O", "1a", 0.6092, 0.0609, 0.2736], ["O", "1a", 0.7027, 0.1634, 0.4893], ["O", "1a", 0.7318, 0.7505, 0.2485], ["O", "1a", 0.7959, 0.3279, 0.0106], ["O", "1a", 0.7784, 0.2486, 0.7419], ["O", "1a", 0.8962, 0.8996, 0.7589], ["O", "1a", 0.8884, 0.4286, 0.2299]], "relaxed_in": "r²SCAN+U (U = 2.3 eV on Co)", "starting_structure": "a calculated one from the Alexandria database"}, "values": {"filled_shells": {"La 5d": {"electrons_per_atom": 1.1, "centre_eV": -2.83, "lower_mark_eV": -5.2, "upper_mark_eV": -0.9}, "La 4f": {"electrons_per_atom": 0.2, "centre_eV": -1.86, "lower_mark_eV": -4.6, "upper_mark_eV": -0.5}, "Co 3d": {"electrons_per_atom": 6.9, "centre_eV": -3.96, "lower_mark_eV": -6.7, "upper_mark_eV": -0.7}, "O 2p": {"electrons_per_atom": 5.0, "centre_eV": -2.51, "lower_mark_eV": -5.3, "upper_mark_eV": -0.6}}, "shares_within_0.3_eV_of_the_valence_band_top_percent": {"O 2p": 65, "Co 3d": 30, "La 5d": 1, "La 4f": 1, "the rest": 3}, "shares_within_0.3_eV_of_the_conduction_band_bottom_percent": {"O 2p": 50, "Co 3d": 43, "La 5d": 1, "the rest": 6}, "shares_of_the_highest_filled_state_percent": {"O 2p": 80, "Co 3d": 16, "La 5d": 1, "the rest": 3}, "shares_of_the_lowest_empty_state_percent": {"O 2p": 47, "Co 3d": 45, "La 5d": 1, "the rest": 7}, "other_spins_edge_below_the_valence_band_top_eV": 0.06, "other_spins_edge_above_the_conduction_band_bottom_eV": 0.63, "top_and_bottom_have_opposite_spins": false}, "ground_state": {"method": "r²SCAN+U", "program": "our DFT code", "energy_above_hull_meV_per_atom": 20, "magnetic_order": "ferrimagnetic", "kind_of_order_is_decided_in_this_method": false}, "notes_on_the_results": {"notes": ["The remaining notes are on the crystal's structure and ground state.", "Another structure of this formula, one from the Materials Project in space group P-1, lies 8 meV per atom below the crystal.", "The magnetic order is undecided, since the lowest states are too close to rank with confidence.", "In rougher runs, whose k-points may differ, another magnetic order lies only 1.0 meV per magnetic atom above the one that is given, and has a gap in r²SCAN+U that is about 0.4 eV wider.", "The electrons with a U may settle in several states, and this is the lowest that a search found in this cell."]}, "run_times": {"this_property": ["Our DFT code, r²SCAN+U single point with density of states, 2 runs (30 atoms, 96 k-points, 768-point k-mesh for the density of states, spin-polarised): 29 min each on 16 vCPUs (Intel Xeon).", "Of these, the runs added for the analysis of the shells (methods run: r²SCAN+U) used 7.7 vCPU-hours.", "Of these, the runs added for the analysis of the band edges (methods run: r²SCAN+U) used 7.7 vCPU-hours.", "A calculation may also rest on runs that weren't added for it."]}}